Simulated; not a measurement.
{"formula": "C20H34N4O8Pd", "space_group": "P-1", "property": "electric field gradients and quadrupole couplings", "method": {"name": "r²SCAN+rVV10", "program": "dft", "known_error": "In our tests on 74 crystals, 83 quadrupole couplings of various elements lay typically 10% from the measured ones, and within 25% four times in five, though small ones can be far off."}, "notes": ["The gradients are for atoms at rest. Vzz is the tensor's principal value of largest size. A coupling is the size of eQVzz/h, for the isotope's tabulated quadrupole moment Q (Stone, IAEA, INDC(NDS)-0833, 2021). A site's number counts its element's sites in the structure's order.", "Our tests had no ²H, and no ¹⁴N in a molecule. Where water or a CH₃, NH₃ or NH₄ group turns, a measured coupling is an average, and can be far smaller.", "The remaining notes are on the crystal's structure and ground state.", "In a crystal of molecules, the gap in r²SCAN+rVV10 was typically 35 to 45% narrower than by G₀W₀ in our tests."], "caution": "Some of these results are doubtful; see the notes after them.", "values": {"sites": {"N1": {"Vzz_1e21_V_per_m2": 1.26, "asymmetry": 0.14, "Vzz_axis": "towards a neighbouring O", "isotope": "14N", "quadrupole_coupling_size_MHz": 0.622, "highest_NQR_line_MHz": 0.489}, "N2": {"Vzz_1e21_V_per_m2": -6.85, "asymmetry": 0.07, "Vzz_axis": "at 86° to its shortest bond (to C)", "isotope": "14N", "quadrupole_coupling_size_MHz": 3.39, "highest_NQR_line_MHz": 2.6}, "H1": {"Vzz_1e21_V_per_m2": 2.72, "asymmetry": 0.01, "isotope": "2H", "quadrupole_coupling_size_MHz": 0.188, "highest_NQR_line_MHz": 0.142}, "H2": {"Vzz_1e21_V_per_m2": 2.84, "asymmetry": 0.01, "isotope": "2H", "quadrupole_coupling_size_MHz": 0.196, "highest_NQR_line_MHz": 0.148}, "H3": {"Vzz_1e21_V_per_m2": 2.73, "asymmetry": 0.01, "isotope": "2H", "quadrupole_coupling_size_MHz": 0.188, "highest_NQR_line_MHz": 0.142}, "H4": {"Vzz_1e21_V_per_m2": 2.77, "asymmetry": 0.02, "isotope": "2H", "quadrupole_coupling_size_MHz": 0.191, "highest_NQR_line_MHz": 0.144}, "H5": {"Vzz_1e21_V_per_m2": 2.63, "asymmetry": 0.06, "isotope": "2H", "quadrupole_coupling_size_MHz": 0.182, "highest_NQR_line_MHz": 0.139}, "H6": {"Vzz_1e21_V_per_m2": 2.74, "asymmetry": 0.06, "isotope": "2H", "quadrupole_coupling_size_MHz": 0.189, "highest_NQR_line_MHz": 0.144}, "H7": {"Vzz_1e21_V_per_m2": 2.7, "asymmetry": 0.02, "isotope": "2H", "quadrupole_coupling_size_MHz": 0.187, "highest_NQR_line_MHz": 0.141}, "H8": {"Vzz_1e21_V_per_m2": 2.74, "asymmetry": 0.02, "isotope": "2H", "quadrupole_coupling_size_MHz": 0.189, "highest_NQR_line_MHz": 0.143}, "H9": {"Vzz_1e21_V_per_m2": 2.71, "asymmetry": 0.02, "isotope": "2H", "quadrupole_coupling_size_MHz": 0.187, "highest_NQR_line_MHz": 0.142}, "H10": {"Vzz_1e21_V_per_m2": 2.68, "asymmetry": 0.07, "isotope": "2H", "quadrupole_coupling_size_MHz": 0.185, "highest_NQR_line_MHz": 0.142}, "H11": {"Vzz_1e21_V_per_m2": 2.66, "asymmetry": 0.01, "isotope": "2H", "quadrupole_coupling_size_MHz": 0.184, "highest_NQR_line_MHz": 0.138}, "H12": {"Vzz_1e21_V_per_m2": 2.79, "asymmetry": 0.03, "isotope": "2H", "quadrupole_coupling_size_MHz": 0.193, "highest_NQR_line_MHz": 0.146}, "H13": {"Vzz_1e21_V_per_m2": 2.68, "asymmetry": 0.03, "isotope": "2H", "quadrupole_coupling_size_MHz": 0.185, "highest_NQR_line_MHz": 0.14}, "H14": {"Vzz_1e21_V_per_m2": 2.69, "asymmetry": 0.01, "isotope": "2H", "quadrupole_coupling_size_MHz": 0.186, "highest_NQR_line_MHz": 0.14}, "H15": {"Vzz_1e21_V_per_m2": 2.72, "asymmetry": 0.02, "isotope": "2H", "quadrupole_coupling_size_MHz": 0.188, "highest_NQR_line_MHz": 0.142}, "H16": {"Vzz_1e21_V_per_m2": 2.75, "asymmetry": 0.02, "isotope": "2H", "quadrupole_coupling_size_MHz": 0.19, "highest_NQR_line_MHz": 0.143}, "H17": {"Vzz_1e21_V_per_m2": 2.8, "asymmetry": 0.02, "isotope": "2H", "quadrupole_coupling_size_MHz": 0.193, "highest_NQR_line_MHz": 0.146}, "Pd": {"Vzz_1e21_V_per_m2": null}, "C1": {"Vzz_1e21_V_per_m2": 0.51, "asymmetry": 0.81}, "C2": {"Vzz_1e21_V_per_m2": 1.02, "asymmetry": 0.93}, "C3": {"Vzz_1e21_V_per_m2": 3.37, "asymmetry": 0.22}, "C4": {"Vzz_1e21_V_per_m2": 0.59, "asymmetry": 0.88}, "C5": {"Vzz_1e21_V_per_m2": -0.56, "asymmetry": 0.69}, "C6": {"Vzz_1e21_V_per_m2": 3.33, "asymmetry": 0.11}, "C7": {"Vzz_1e21_V_per_m2": -0.67, "asymmetry": 0.76}, "C8": {"Vzz_1e21_V_per_m2": 3.41, "asymmetry": 0.62}, "C9": {"Vzz_1e21_V_per_m2": 0.69, "asymmetry": 0.55}, "C10": {"Vzz_1e21_V_per_m2": 1.19, "asymmetry": 0.58}, "O1": {"Vzz_1e21_V_per_m2": -20.5, "asymmetry": 1.0, "isotope": "17O", "quadrupole_coupling_size_MHz": 12.7, "highest_NQR_line_MHz": 3.36}, "O2": {"Vzz_1e21_V_per_m2": 21.6, "asymmetry": 0.05, "isotope": "17O", "quadrupole_coupling_size_MHz": 13.4, "highest_NQR_line_MHz": 4.01}, "O3": {"Vzz_1e21_V_per_m2": 20.6, "asymmetry": 0.99, "isotope": "17O", "quadrupole_coupling_size_MHz": 12.8, "highest_NQR_line_MHz": 3.38}, "O4": {"Vzz_1e21_V_per_m2": 11.0, "asymmetry": 0.41, "isotope": "17O", "quadrupole_coupling_size_MHz": 6.79, "highest_NQR_line_MHz": 1.98}}}, "structure": {"cell": {"a": 7.571, "b": 9.322, "c": 9.696, "alpha": 98.15, "beta": 111.08, "gamma": 113.97}, "sites": [["N", "2i", 0.0236, 0.7038, 0.9028], ["N", "2i", 0.4684, 0.2123, 0.4655], ["H", "2i", 0.0405, 0.1931, 0.6468], ["H", "2i", 0.1403, 0.5895, 0.6173], ["H", "2i", 0.1827, 0.4101, 0.7426], ["H", "2i", 0.1962, 0.7916, 0.616], ["H", "2i", 0.205, 0.0685, 0.4953], ["H", "2i", 0.2067, 0.7109, 0.379], ["H", "2i", 0.2152, 0.0182, 0.7476], ["H", "2i", 0.2034, 0.328, 0.4898], ["H", "2i", 0.2512, 0.2584, 0.9287], ["H", "2i", 0.2553, 0.5488, 0.4191], ["H", "2i", 0.35, 0.7175, 0.216], ["H", "2i", 0.4687, 0.1174, 0.9179], ["H", "2i", 0.4631, 0.4447, 0.6563], ["H", "2i", 0.4948, 0.392, 0.9271], ["H", "2i", 0.4907, 0.31, 0.1905], ["H", "2i", 0.4837, 0.1177, 0.1483], ["H", "2i", 0.4717, 0.9325, 0.3161], ["Pd", "1a", 0, 0, 0], ["C", "2i", 0.2041, 0.3033, 0.7097], ["C", "2i", 0.2583, 0.7044, 0.6157], ["C", "2i", 0.2969, 0.6771, 0.4716], ["C", "2i", 0.3098, 0.3261, 0.6007], ["C", "2i", 0.3357, 0.2788, 0.8565], ["C", "2i", 0.3594, 0.1856, 0.5648], ["C", "2i", 0.373, 0.1338, 0.8128], ["C", "2i", 0.3621, 0.1577, 0.3098], ["C", "2i", 0.4935, 0.1671, 0.7144], ["C", "2i", 0.4829, 0.7808, 0.7576], ["O", "2i", 0.1199, 0.6293, 0.8867], ["O", "2i", 0.1462, 0.8654, 0.9809], ["O", "2i", 0.1751, 0.3617, 0.1481], ["O", "2i", 0.1574, 0.0674, 0.236]], "relaxed_in": "r²SCAN+rVV10", "starting_structure": "a measured one from the Crystallography Open Database"}, "ground_state": {"method": "r²SCAN+rVV10", "program": "dft", "energy_above_hull_meV_per_atom": 258, "magnetic_order": "none"}, "notes_on_the_results": {"notes": ["In 10²¹ V/m², Vzz comes out as −19.3 (asymmetry 0.08) at Pd. That isn't given as a value, since it's what is left of large parts that cancel, on which our codes have disagreed.", "By Löwdin's projections, N1's p orbital along the axis of Vzz holds 0.98 electrons, and the two across it 1.07 each on average; N2's p orbital along the axis of Vzz holds 1.52 electrons, and the two across it 1.18 each on average. These counts move charge from anions to cations, so they compare only between sites with like neighbours, and to about 0.03 electron. In our tests such counts followed large changes of a gradient, but not always those of about 10%.", "Where the asymmetry is near 1, Vzz's sign and axis say little.", "The remaining notes are on the crystal's structure and ground state.", "Its volume ends 8% smaller than in the measured structure from which it began. The calculation leaves out thermal and zero-point expansion."]}, "run_times": {"this_property": ["r²SCAN+rVV10 single point with electric field gradients (67 atoms, 80 k-points): 33 s on 16 vCPUs (Intel Xeon).", "r²SCAN+rVV10 single point (67 atoms, 80 k-points): 61 s on 16 vCPUs (Intel Xeon).", "Together these used 25 vCPU-minutes."]}}